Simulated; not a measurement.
{"material": "amorphous Ge₈₆Ti₁₄ oxide", "nominal_atomic_percent": {"Ge": 28.67, "O": 66.67, "Ti": 4.67}, "how_its_cells_were_made": "The learned potential PET-MAD-S 1.6 cooled 6 melts of about 100 atoms (starting temperature 3300 to 3900 K) at 73 to 87 K/ps, with its pressure corrected to DFT's, to 45% of their starting temperature, and then to 300 K in a few ps. VASP, in r²SCAN+rVV10 without spin, then relaxed each glass's atoms and volume at 0 K. Springs kept the hot anions from pairing. So fast a quench leaves more disorder than a real glass has, and the composition may really crystallise or unmix.", "cell": "Number 2 of 6. One cell's values scatter about the glass's.", "atoms_in_the_cell": {"Ge": 29, "O": 66, "Ti": 4}, "structure": {"method": "A learned potential's quench, last relaxed in r²SCAN+rVV10 by our DFT code.", "cubic_cell_side_angstrom": 11.717, "positions_angstrom": {"Ge": [[0.26, 5.78, 9.53], [11.15, 4.56, 0.88], [9.55, 7.14, 7.8], [0.44, 11.16, 2.01], [5.18, 5.35, 9.38], [5.88, 8.93, 5.57], [5.88, 3.29, 11.52], [4.11, 0.92, 11.27], [8.19, 8.89, 0.96], [2.92, 4.43, 4.95], [10.55, 0.18, 9.61], [1.27, 8.33, 2.57], [5.49, 10.75, 9.32], [4.16, 9.38, 3.08], [5.46, 2.81, 6.13], [9.08, 2.6, 11.08], [4.61, 6.37, 6.52], [7.25, 5.1, 7.3], [3.96, 9.51, 11.68], [1.11, 1.17, 11.18], [9.08, 8.46, 5.1], [4.42, 11.52, 6.58], [9.16, 10.93, 3.1], [2.5, 0.1, 4.13], [9.31, 2.37, 3.54], [8.38, 9.64, 9.42], [10.19, 7.19, 2.59], [11.17, 2.97, 9.18], [2.94, 6.71, 10.75]], "O": [[4.73, 9.12, 1.47], [1.2, 4.03, 4.94], [1.05, 0.88, 1.19], [9.85, 10.47, 8.94], [2.26, 1.75, 3.67], [10.14, 8.02, 6.41], [8.9, 5.63, 7.16], [6.72, 5.61, 3.21], [5.44, 8.53, 3.92], [4.83, 2.13, 0.62], [10.92, 6.94, 8.83], [10.99, 1.41, 8.39], [2.85, 11.66, 5.84], [8.18, 9.73, 11.15], [5.04, 3.74, 10.04], [4.21, 6.39, 1.95], [6.15, 4.75, 0.68], [4.66, 6.66, 10.41], [1.81, 6.55, 9.44], [2.65, 8.62, 3.59], [1.47, 6.78, 1.81], [0.95, 11.11, 3.7], [7.89, 10.11, 2.21], [11.51, 8.02, 3.43], [0.23, 2.62, 10.74], [8.01, 2.93, 2.41], [4.21, 10.73, 8.12], [9.56, 3.51, 9.65], [7.07, 10.5, 8.65], [5.17, 9.45, 10.43], [5.93, 2.91, 4.46], [7.53, 8.55, 5.91], [11.43, 5.54, 11.18], [5.4, 0.57, 10.15], [6.21, 5.79, 6.03], [9.5, 0.91, 10.82], [3.4, 11.15, 0.18], [10.43, 11.21, 1.92], [5.59, 10.63, 5.64], [6.74, 3.43, 7.18], [9.78, 8.19, 1.21], [2.73, 5.23, 11.67], [8.78, 0.74, 3.85], [7.04, 7.59, 1.03], [3.0, 4.23, 3.19], [3.37, 6.08, 5.33], [9.62, 9.99, 4.5], [2.68, 1.62, 10.57], [3.81, 3.43, 6.07], [10.36, 5.53, 2.13], [2.71, 8.33, 11.38], [7.38, 2.5, 11.19], [0.35, 11.5, 10.41], [9.95, 3.3, 0.72], [8.74, 3.56, 4.75], [8.95, 7.27, 3.82], [3.87, 11.1, 3.27], [0.92, 4.04, 1.7], [4.16, 5.51, 7.97], [1.08, 9.64, 1.4], [8.4, 8.03, 8.77], [11.04, 2.46, 3.36], [0.3, 4.33, 8.52], [6.83, 5.65, 8.91], [5.26, 1.28, 6.9], [4.82, 8.1, 6.7]], "Ti": [[2.68, 5.44, 1.75], [7.25, 3.93, 3.72], [6.02, 6.24, 1.7], [1.05, 3.07, 3.37]]}}, "density": {"method": "The volume that VASP's r²SCAN+rVV10 gave after the learned potential's quench.", "known_error": "It was 4% from the measured density (root mean square) in 45 oxide glasses and dense films.", "g_per_cm3": 3.46}, "thermal_conductivity": {"method": "Calculated by the harmonic theory of Allen and Feldman, in r²SCAN+rVV10 without spin, by our plane-wave PAW DFT code. That relaxed the cell's atoms again at its volume, to 0.003 eV/Å, and found its force constants by perturbation theory, at 500 eV and Γ. They were interpolated to 4×4×4 wavevectors, with the long-ranged forces of the Born charges. A mode's diffusivity sums its couplings to the others by the heat flux, and we gave that sum's delta function a Gaussian's standard deviation of 1.1 meV, which is four spacings of the lower half of the modes. The modes have Bose–Einstein statistics, and the structure is frozen at every temperature. Anharmonicity, the long free paths of sound waves, any electrons' heat and a film's interfaces are left out.", "known_error": "It usually reads low, and it failed its check on films. For about 55 bulk oxide glasses at room temperature, it gave a median 0.8 of the measured value, and 0.65 to 1.1 for eight in ten. About a quarter of those were measured as diffusivities, which we multiplied by our own heat capacities. For 19 oxide and nitride films the median was 0.8 too, but that range was 0.5 to 1.6, and it predicted the changes between one laboratory's films no better than assuming none. In–Zn and In–Ga–Zn oxides read 0.45 to 0.75, and no oxide of Hf or Zr could be checked. Other temperatures are nearly unchecked, and the cold values can be much lower still, as Si₃N₄'s was at 100 K.", "at_300_k_w_per_m_k": 0.583, "along_x_y_and_z_at_300_k_w_per_m_k": [0.627, 0.621, 0.502], "by_temperature_w_per_m_k": {"100 K": 0.365, "150 K": 0.46, "200 K": 0.517, "250 K": 0.555, "300 K": 0.583, "400 K": 0.62, "500 K": 0.643, "600 K": 0.657}}, "dielectric_response": {"method": "Perturbation theory in r²SCAN+rVV10 by our DFT code, on a shifted 2×2×2 mesh, with the ions' part from the harmonic modes at Γ. One soft mode can dominate that part in a cell.", "known_error": "These weren't themselves checked against measurements. In 356 oxide cells both constants were a median 2% above those of a method in VASP, whose static constant erred by about 25% against measured oxides. That one was 1.6 to 1.8 times too high for five of nine films with much La or Zr, and only 0.4 to 0.6 of the four highest measured constants, those of Nb₂O₅, SrTa₂O₆, LaLuO₃ and a bismuth borate.", "electronic_dielectric_constant": 2.7, "static_dielectric_constant": 5.77, "mean_born_charges_e": {"Ge": 3.29, "O": -1.69, "Ti": 4.05}}, "run_times": ["r²SCAN+rVV10 relaxation, perturbation theory with a field and Allen–Feldman sums in our DFT code (99 atoms): 694 s on 16 vCPUs (AMD EPYC)."]}